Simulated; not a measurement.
{"what": "the O 1s, Al 2p and Ga 2p XPS lines at a defect", "defect": "a dangling bond on As, backed by one Al, one Ga and one In", "passivant": "O in place of the As", "place": "1.1 Å into the In₀.₅Ga₀.₅As from interface 1, the upper As-terminated (001) face of In₀.₅Ga₀.₅As under Al₂O₃", "stack": "Al₂O₃ on As-terminated In₀.₅Ga₀.₅As(001)", "series": ["XPS lines: O in place of the As on the dangling bonds in a stack of Al₂O₃ on As-terminated In₀.₅Ga₀.₅As(001)"], "model": "The clean cell has 247 atoms and is 11.8 × 11.7 Å in the plane. It repeats 20 Å of In₀.₅Ga₀.₅As and 12 Å of amorphous Al₂O₃, with no vacuum. The cell is a periodic stack of 20 Å of In₀.₅Ga₀.₅As(001), at its own r²SCAN lattice in the plane, and 12 Å of amorphous Al₂O₃, of about 3.2 g/cm³. The alloy is ordered, with In and Ga in alternate planes that are normal to the interface. The channel's two faces have 13 As–Al and 4 As–H bonds, and 4 As–As between their own atoms. The film has just enough oxygen to close every shell. The learned potentials NEP89 and PET-MAD melted the film and cooled it over about 110 ps, with restraints that kept the faces' chosen bonds, the layers and a small dipole, and kept it from crystallising. It was chosen from several such quenches for a clean gap and a weak field in the channel, in r²SCAN. r²SCAN made and undid 12 defects in it, to let it settle, and relaxed its atoms and its period. A real interface has many local structures, and this is only one model. Its faces' As was allowed to bond to the film's metal but not to O, which sets a large dipole. Seven As atoms there are threefold. In HSE06 the film's bands, and probably its defects' levels with them, lie 1.7 eV lower against the channel than on a cation-terminated (001) face, and the barrier for electrons is 1.1 eV in place of 2.8. Measured barriers are nearer the latter.", "method": "XPS binding energies by ΔSCF in VASP 6.6.1, with plane waves to 420 eV and PAW potentials, in the screened hybrid HSE06, the meta-GGA r²SCAN and the GGA PBEsol, each self-consistent. A binding energy is the total energy with one core electron taken from one atom, less the ground state's, with the atoms held. The valence electrons relax about the hole. The hole is spherical and has no spin, and the other core electrons are frozen, so there are no multiplets, spin–orbit splittings, satellites or widths. The structures were relaxed beforehand in our DFT code's HSE06. The runs have the one k-point (¼, ¼, ¼). The electron leaves the cell, and the hole's periodic images are removed by this study's own solution of Komsa and Pasquarello's model, with the layers' calculated optical permittivities. That leaves a lone hole at its nearest interface, with the thick layer on each side going on for ever, and with any layer of under 8.5 Å between them as it is. No layer has free carriers. The defect has the lowest form that a search found near its site, from starts that were built by rule or proposed by learned potentials. It's named as it was built, and its bonds show what it became. Only a few of the added and near atoms have a hole. Most near ones were picked for a bond to an added atom or for the largest change of their potential in our DFT code, so they aren't typical. Each charge has the spin that a search for lower electronic states found in our DFT code, and keeps it with the hole. Of the charges that stayed at the defect, those given are up to three that HSE06 has lowest as the Fermi level crosses the gap of In₀.₅Ga₀.₅As, with the one at its top, and the neutral one of a bare O vacancy. None under −4 was tried, and those over +4 only for some impurities and added protons. The defect's own images are removed by that model too, with static permittivities, and its cell is lined up with the clean stack at the far atoms. The PAW files are Al_GW, As_GW, Ga_d, H, In_d and O. VASP's warning from BRMIX comes once, as a charged cell's run starts from neutral atoms' densities, and is harmless there. Where mixing didn't settle, a run went on by direct minimisation, and any error from FEXCP is that first try's.", "known_errors": "Against measurements, this study's HSE06 values (r²SCAN's at metals) were off on average by 0.32 eV (28.4%) in 55 shifts of atoms at interfaces or defects (with the right sign in 50 of the 51 of 0.3 eV or more), 0.33 eV (12.1%) in 16 shifts between layers (with the right sign in 16 of the 16 of 0.3 eV or more) and 0.42 eV (42% of a typical shift of 1 eV) in 38 lines counted from another element's or from a metal's Fermi level. Our marks are 25% with nine right signs in ten for each of the first two groups, and 0.5 eV for the third. By those, the first misses. Without GeO₂'s values, whose miss led us to change Ge's PAW file, the first group was 0.29 eV (26.6%) off, and the first misses. 49 more measured values have no calculated one. A measured peak's assignment to a bonding is itself often inferred, and some were measured on another shell, as Ga's and Ge's 3d. Of the shifts in the first two groups, O's 12 were 0.50 eV (32.1%) off; Ga's 6 were 0.39 eV (55%) off, too small. As a test of the frozen core, HSE06's shifts between gas molecules were set against all-electron ΔSCF in PySCF: O 1s was, on average over 15 shifts, 0.02 eV (1%) off; Al 2p was, on average over 2 shifts, 0.15 eV (12%) off; Ga 2p was, on average over 2 shifts, 0.08 eV (5%) too large. In r²SCAN, a cell of twice the area moved six shifts in three clean stacks by up to 0.04 eV (4% of a shift of 1 eV), and a 4 × 4 mesh of k-points by up to 0.01. A shift between two layers includes this model's interface dipole. Its error can only be judged from the band offsets, which have the functional's own error too. In our DFT code's HSE06 its barrier for holes from In₀.₅Ga₀.₅As into amorphous Al₂O₃, as a mean over its interfaces, is 1.17 eV (44%) over one laboratory's measurement. Over this study's defects the size checks average 0.02, 0.03 and 0.07 eV at charges 0, ±1 and ±2 (about 9, 3 and 6% of the initial-state changes), though far-reaching forms have none. At ±3 and ±4, where few have one, the correction for the defect's images averages 0.4 eV (25%). No higher charge has one, so those are the least sure. ", "conventions": "A shift is positive where the binding energy is higher, and counts from a layer's mean line in the clean stack: O 1s and Al 2p from that of the amorphous Al₂O₃ and Ga 2p from that of the In₀.₅Ga₀.₅As. A mean line is that of the layer's regular inner atoms, with their mean initial state and the mean screening of up to three of them. A shift's initial-state part is that of the core's Kohn–Sham level in the ground state, and its final-state part is the rest, which comes from how the hole is screened. Each binding energy is calculated as a difference from the same line in a gas, and put on an absolute scale by the measured O 1s at 539.9 eV in H₂O (as given in Huang, J. Chem. Theory Comput., 20, 7990, 2024) and Al 2p at 79.33 eV in Al(C₅H₇O₂)₃ (as given in Schaaf, Lawrence Berkeley Laboratory preprint LBL-4176, 1975, on an old scale that is probably about 0.2 eV low). A shift uses no measured value. The valence edge of In₀.₅Ga₀.₅As is its bulk's, at the layer's middle in the clean stack, in each functional's own bands, and a crystal's includes spin–orbit coupling. Its distance from this cell's last filled level is our DFT code's, with r²SCAN's for PBEsol. A measurement from the Fermi level is higher by that level's height over the edge. An IAO charge is an atom's charge in our DFT code's intrinsic atomic orbitals, in HSE06, without the hole. Atoms keep their numbers in the clean stack. A depth counts from the plane that divides two layers, which an interface's own atoms can lie on either side of. Interface 1 is the upper As-terminated (001) face of In₀.₅Ga₀.₅As under Al₂O₃. Interface 2 is the lower As-terminated (001) face of In₀.₅Ga₀.₅As under Al₂O₃. Added atoms follow the last. A change is an atom's binding energy with the defect, less its own in the clean stack. Places in Å count from the defect's centre, with z across the layers.", "mean_lines_of_the_clean_stack": [{"line": "Ga 2p", "layer": "In₀.₅Ga₀.₅As", "inner_atoms": 16, "of_which_a_hole_counts_in_the_mean": 1, "shift_eV": "the zero", "Ga 2p binding energy from the valence edge of In₀.₅Ga₀.₅As, less that of gaseous GaCl₃ from the vacuum, eV": {"HSE06": -9.56, "r²SCAN": -9.34, "PBEsol": -9.07}, "standard_deviation_of_their_initial_state_shifts_in_PBEsol_eV": 0.04, "slope_of_the_layer's_initial_state_shifts_along_z_in_PBEsol_eV_per_nm": 0.02, "part of the line that is screening by the other layers, in the continuum model, eV": 0.02}, {"line": "Al 2p", "layer": "amorphous Al₂O₃", "inner_atoms": 30, "of_which_a_hole_counts_in_the_mean": 3, "shift_eV": "the zero", "Al 2p binding energy from the valence edge of In₀.₅Ga₀.₅As, eV": {"HSE06": 75.68, "r²SCAN": 75.85, "PBEsol": 75.85}, "standard_deviation_of_their_initial_state_shifts_in_PBEsol_eV": 0.36, "slope_of_the_layer's_initial_state_shifts_along_z_in_PBEsol_eV_per_nm": -0.28, "part of the line that is screening by the other layers, in the continuum model, eV": -0.17}, {"line": "O 1s", "layer": "amorphous Al₂O₃", "inner_atoms": 44, "of_which_a_hole_counts_in_the_mean": 3, "shift_eV": "the zero", "O 1s binding energy from the valence edge of In₀.₅Ga₀.₅As, eV": {"HSE06": 532.14, "r²SCAN": 532.39, "PBEsol": 532.46}, "standard_deviation_of_their_initial_state_shifts_in_PBEsol_eV": 0.48, "slope_of_the_layer's_initial_state_shifts_along_z_in_PBEsol_eV_per_nm": -0.28, "part of the line that is screening by the other layers, in the continuum model, eV": -0.17}], "the_same_atoms_in_the_clean_stack": [{"atom": "Al236", "place": "1.3 Å into the amorphous Al₂O₃ from interface 1", "bonds_angstrom": {"O220": 1.781, "O148": 1.799, "O116": 1.8, "As101": 2.463}, "iao_charge": 1.15, "Al 2p shift, eV": {"HSE06": -0.82, "r²SCAN": -0.83, "PBEsol": -0.73}, "parts_of_PBEsol's_shift_eV": {"initial_state": -0.05, "final_state": -0.68}}, {"atom": "Ga94", "place": "2.4 Å into the In₀.₅Ga₀.₅As from interface 1", "bonds_angstrom": {"As101": 2.46, "As85": 2.475, "As86": 2.515, "As102": 2.704}, "iao_charge": 0.15, "Ga 2p shift, eV": {"HSE06": 0.4, "r²SCAN": 0.36, "PBEsol": 0.31}, "parts_of_PBEsol's_shift_eV": {"initial_state": 0.26, "final_state": 0.05}}, {"atom": "O148", "place": "1.9 Å into the amorphous Al₂O₃ from interface 1", "bonds_angstrom": {"Al236": 1.799, "Al179": 1.8, "Al213": 1.832}, "bond_angles_degrees": [98, 114, 114], "iao_charge": -0.89, "O 1s shift, eV": {"HSE06": -0.09, "r²SCAN": -0.1, "PBEsol": -0.09}, "parts_of_PBEsol's_shift_eV": {"initial_state": 0.24, "final_state": -0.33}}], "with_the_defect": [{"charge": "0", "net_spin_moment_mu_B": 0, "Fermi levels at which our DFT code's HSE06 has it lowest of the charges that stayed at the defect, in eV over the valence edge of In₀.₅Ga₀.₅As where that layer comes nearest, in a gap of 0.52 eV": [0.0, 0.52], "place": "0.7 Å into the In₀.₅Ga₀.₅As from interface 1", "new_bonds_angstrom": {"Ga94–O248": 1.81, "Al236–O248": 1.72}, "atoms_with_a_hole": [{"atom": "O248", "which": "added", "place": "0.7 Å into the In₀.₅Ga₀.₅As from interface 1", "bonds_angstrom": {"Al236": 1.718, "Ga94": 1.809}, "bond_angles_degrees": [137], "iao_charge": -0.87, "O 1s shift, eV": {"HSE06": -2.64, "r²SCAN": -2.65, "PBEsol": -2.5}, "parts_of_PBEsol's_shift_eV": {"initial_state": -1.39, "final_state": -1.11}}, {"atom": "Al236", "which": "bonded to the added O", "place": "1.0 Å into the amorphous Al₂O₃ from interface 1", "bonds_angstrom": {"O248": 1.718, "O220": 1.808, "O116": 1.822, "O148": 1.841}, "iao_charge": 1.34, "Al 2p shift, eV": {"HSE06": -1.03, "r²SCAN": -1.03, "PBEsol": -0.92}, "parts_of_PBEsol's_shift_eV": {"initial_state": -0.7, "final_state": -0.22}, "change_eV": {"HSE06": -0.21, "r²SCAN": -0.21, "PBEsol": -0.19}, "parts_of_PBEsol's_change_eV": {"initial_state": -0.65, "final_state": 0.46}}, {"atom": "Ga94", "which": "bonded to the added O", "place": "2.0 Å into the In₀.₅Ga₀.₅As from interface 1", "bonds_angstrom": {"O248": 1.809, "As85": 2.553, "As86": 2.578, "As102": 2.653}, "iao_charge": 0.5, "Ga 2p shift, eV": {"HSE06": 0.36, "r²SCAN": 0.29, "PBEsol": 0.23}, "parts_of_PBEsol's_shift_eV": {"initial_state": -0.11, "final_state": 0.34}, "change_eV": {"HSE06": -0.05, "r²SCAN": -0.07, "PBEsol": -0.08}, "parts_of_PBEsol's_change_eV": {"initial_state": -0.37, "final_state": 0.29}}, {"atom": "O148", "which": "3.0 Å from the defect's centre", "place": "1.8 Å into the amorphous Al₂O₃ from interface 1", "bonds_angstrom": {"Al179": 1.801, "Al213": 1.836, "Al236": 1.841}, "bond_angles_degrees": [98, 116, 122], "iao_charge": -0.89, "O 1s shift, eV": {"HSE06": -0.39, "r²SCAN": -0.4, "PBEsol": -0.37}, "parts_of_PBEsol's_shift_eV": {"initial_state": -0.05, "final_state": -0.32}, "change_eV": {"HSE06": -0.31, "r²SCAN": -0.31, "PBEsol": -0.28}, "parts_of_PBEsol's_change_eV": {"initial_state": -0.29, "final_state": 0.01}}], "near_atoms_angstrom": {"O248": [0.0, 0.0, 0.0], "Al236": [-0.06, -0.08, 1.71], "Ga94": [0.98, 0.85, -1.26], "O116": [1.57, 0.44, 2.35], "O148": [-1.42, 0.87, 2.5], "O220": [-0.46, -1.68, 2.46], "O247": [2.05, -2.12, 1.49], "As98": [-3.05, 1.44, -0.33], "As102": [2.41, 2.57, 0.16], "As85": [-0.29, 2.33, -2.91], "In93": [-2.18, -2.36, -1.91], "As86": [2.4, -0.67, -2.79], "Al223": [2.82, -0.85, 2.31], "Al225": [0.76, -2.95, 2.25], "Al179": [-3.03, 0.06, 2.55], "O201": [-3.11, -1.57, 2.16], "Al117": [-1.95, -2.81, 2.41]}, "PBEsol's initial-state changes of the near atoms' lines, with no hole, eV": {"Al236 2p": -0.65, "Ga94 2p": -0.37, "O116 1s": -0.31, "O148 1s": -0.29, "O220 1s": -0.23, "O247 1s": -0.11, "As98 3d": -0.01, "As102 3d": -0.13, "As85 3d": -0.02, "In93 3d": 0.39, "As86 3d": 0.03, "Al223 2p": -0.14, "Al225 2p": -0.03, "Al179 2p": -0.11, "O201 1s": -0.13, "Al117 2p": -0.03}}], "agreement_of_the_functionals_on_the_changes": {"margin": 0.1, "all methods": {"on_each_atom's_sign": {"agree": 2, "disagree": 0, "too_close_to_tell": 1}, "on_each_pair's_order": {"agree": 2, "disagree": 0, "too_close_to_tell": 1}}, "r²SCAN against HSE06": {"on_each_atom's_sign": {"agree": 2, "disagree": 0, "too_close_to_tell": 1}, "on_each_pair's_order": {"agree": 2, "disagree": 0, "too_close_to_tell": 1}, "mean_difference": -0.00667, "mean_absolute_difference_as_percent_of_the_mean_size": 3.5, "mean_absolute_difference_in_changes_between_atoms_as_percent_of_their_mean_size": 7.7}, "PBEsol against HSE06": {"on_each_atom's_sign": {"agree": 2, "disagree": 0, "too_close_to_tell": 1}, "on_each_pair's_order": {"agree": 2, "disagree": 0, "too_close_to_tell": 1}, "mean_difference": 0.00667, "mean_absolute_difference_as_percent_of_the_mean_size": 14.0, "mean_absolute_difference_in_changes_between_atoms_as_percent_of_their_mean_size": 23.1}}, "median minutes for one hole on 32 CPUs, with each functional starting from the last one's orbitals": {"PBEsol": 4.8, "r²SCAN": 7.0, "HSE06": 36.5}, "run_times": ["single points of the ground state in VASP, in PBEsol, then r²SCAN, then HSE06, 2 runs (246 to 247 atoms): 3,862 to 4,898 s each on 32 vCPUs (AMD EPYC).", "single points with a core hole in VASP, in PBEsol, then r²SCAN, then HSE06, 14 runs (246 to 247 atoms): 2,098 to 3,570 s each on 32 vCPUs (AMD EPYC, Intel Xeon)."]}